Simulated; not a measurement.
{"material": "amorphous B₄₉Si₃₀Al₂₁ oxide", "family": "silicate glasses and oxynitrides", "design": {"base": "B", "second": "Si", "second_percent": 30, "third": "Al", "third_percent": 21, "fourth": null, "fourth_percent": 0, "nitrogen": 0}, "nominal_atomic_percent": {"Al": 7.92, "B": 18.49, "O": 62.26, "Si": 11.32}, "method": "One cell of this glass, which learned potentials quenched from the melt and DFT then relaxed. One cell's values scatter about the glass's. Springs kept the hot anions from pairing. So fast a quench leaves more disorder than a real glass has, and the composition may really crystallise or unmix. VASP then calculated the cells in r²SCAN+rVV10 at one k-point, without spin. A cell counts as relaxed if no force is over 0.15 eV/Å. A learned potential proposes how the ions follow a strain or a field, and directions in which it slides are pinned. That can leave one cell's modulus a fifth too high. The moduli are Voigt's averages, an upper bound. Neighbours are counted within 1.32 times the cation's usual distance to its three nearest anions, and their means are over the cations. The mean bond length averages each kind of bond's median. The formation energy is from the elements' crystals and molecules, whose runs had their own cutoff and k-meshes, with no correction. The electrons' responses are plain r²SCAN's. The spectrum is of independent electrons on a finer mesh, with the empty bands raised by HSE06's shift. Tauc's line is fitted where α is 30,000 to 200,000 per cm, and no gap is given where it ends well below the cells' lowest transitions. The index is at 633 nm, from ε∞ in a finite field, with that spectrum's dispersion.", "check_against_measurements": {"summary": "Against measurements on dense films and bulk glasses of oxides and oxynitrides, this method's mean error, and its root-mean-square error in a change, were: density 1% low and 5% (45 cases); Young's modulus 18% low and 21% (29 cases); index 1% high and 3% (34 cases); dielectric constant κ 3% low and 37% (76 cases); Tauc gap 13% low and 23% (31 cases, and 1 with no value). Over amorphous materials of all sorts, they were 1% high and 2% for 50 bond lengths, and 1% high and 13% for 53 coordination numbers. No formation energy or thermal conductivity was compared.", "properties": {"density": {"bar": "met", "least_change_taken_as_resolved": "12%"}, "Young's modulus": {"bar": "missed, with an error in a change of 21% (23% among films), against a bar of 11% and 64% for predicting no change", "least_change_taken_as_resolved": "26%"}, "refractive index": {"bar": "missed, with an error in a change of 4.1% among films, against a bar of 3.5% and 19% for predicting no change", "least_change_taken_as_resolved": "7%"}, "dielectric constant κ": {"bar": "missed, with an error in a change of 37% (45% among films), against a bar of 15% and 90% for predicting no change", "least_change_taken_as_resolved": "57%"}, "Tauc gap": {"bar": "missed, with an error in a change of 23%, against a bar of 9% and 39% for predicting no change", "least_change_taken_as_resolved": "26%"}, "mean bond length": {"bar": "missed, with an error in a change of 2.7% among films, against a bar of 2% and 22% for predicting no change", "least_change_taken_as_resolved": "4%"}, "mean coordination number": {"bar": "missed, with an error in a change of 13% (15% among films), against a bar of 10% and 69% for predicting no change", "least_change_taken_as_resolved": "17%"}}}, "atoms_in_the_cell": {"Al": 8, "B": 18, "O": 61, "Si": 11}, "density_g_per_cm3": 2.106, "youngs_modulus_gpa": 49.538, "mean_coordination": 3.514, "mean_bond_length_angstrom": 1.544, "formation_energy_ev_per_atom": -2.783, "static_dielectric_constant": 3.963, "refractive_index": 1.482, "tauc_gap_ev": 7.443, "bulk_modulus_gpa": 26.168, "shear_modulus_gpa": 20.911, "electronic_dielectric_constant": 2.17, "hse06_gap_between_levels_at_gamma_ev": 6.202, "failures": [], "structure_from_the_learned_potential": {"cubic_cell_side_angstrom": 10.978, "positions_angstrom": {"Al": [[8.723, 8.49, 7.54], [6.231, 0.449, 3.673], [1.297, 7.954, 2.098], [9.436, 1.231, 0.302], [0.536, 2.339, 1.429], [10.496, 4.097, 9.903], [4.612, 10.96, 5.729], [6.261, 5.158, 8.094]], "B": [[3.036, 3.092, 2.013], [10.097, 5.967, 2.752], [2.433, 6.017, 6.198], [9.597, 1.736, 8.755], [5.815, 8.9, 3.196], [2.18, 3.921, 10.842], [0.131, 9.734, 6.523], [9.698, 6.608, 10.412], [7.087, 9.363, 5.24], [4.982, 6.972, 9.861], [8.428, 10.653, 9.402], [0.347, 0.95, 7.281], [3.235, 8.465, 8.999], [3.122, 10.802, 10.017], [3.483, 6.779, 0.973], [5.27, 5.194, 5.459], [7.307, 6.369, 10.462], [1.744, 3.757, 5.27]], "O": [[9.741, 2.175, 1.816], [3.593, 9.752, 9.282], [2.8, 3.025, 7.851], [6.737, 8.563, 4.193], [7.848, 4.489, 8.172], [2.392, 7.503, 0.756], [9.122, 2.77, 4.369], [6.225, 5.603, 2.863], [5.299, 3.82, 5.179], [1.688, 0.768, 7.303], [4.82, 1.315, 4.424], [0.958, 9.406, 5.562], [5.69, 10.141, 2.7], [0.501, 9.405, 1.5], [2.547, 10.606, 0.263], [4.251, 7.555, 8.896], [10.7, 7.373, 9.856], [10.563, 0.001, 6.666], [1.874, 2.521, 2.446], [8.716, 0.754, 8.532], [0.227, 0.85, 0.478], [8.472, 10.929, 10.75], [2.2, 8.335, 3.516], [4.613, 6.752, 0.145], [0.059, 6.803, 2.388], [7.558, 1.237, 2.977], [8.42, 7.113, 10.345], [3.609, 5.971, 2.102], [6.352, 10.596, 5.319], [0.433, 9.918, 9.809], [10.712, 1.955, 8.004], [10.651, 8.797, 7.547], [4.496, 5.997, 4.63], [6.296, 6.556, 9.453], [4.871, 4.393, 8.779], [8.224, 9.447, 8.89], [3.584, 9.642, 5.391], [4.301, 0.904, 7.12], [2.801, 2.903, 5.108], [3.15, 1.081, 9.508], [5.897, 5.713, 6.505], [5.024, 7.915, 2.723], [10.423, 4.802, 3.454], [0.847, 3.488, 0.063], [2.391, 4.7, 9.763], [2.973, 5.577, 7.368], [8.065, 9.09, 6.083], [2.411, 7.341, 5.978], [9.55, 2.489, 9.968], [4.121, 3.216, 2.823], [8.762, 6.176, 2.432], [1.966, 8.101, 8.675], [8.845, 6.796, 7.591], [7.765, 3.704, 2.189], [1.857, 5.118, 5.331], [10.457, 4.713, 8.308], [0.494, 3.213, 5.28], [9.926, 5.375, 10.9], [3.156, 3.559, 0.719], [9.388, 4.848, 5.937], [7.071, 5.464, 0.433]], "Si": [[0.453, 8.503, 9.02], [3.043, 1.445, 7.916], [8.5, 2.503, 2.927], [0.949, 10.341, 0.335], [9.144, 5.223, 7.507], [7.512, 5.277, 1.988], [3.321, 4.434, 8.429], [10.114, 3.984, 4.815], [4.829, 6.359, 3.095], [4.249, 2.868, 4.406], [2.347, 8.663, 5.049]]}}, "structure_relaxed_by_dft": {"cubic_cell_side_angstrom": 11.016, "positions_angstrom": {"Al": [[8.76, 8.517, 7.571], [6.244, 0.462, 3.685], [1.302, 7.976, 2.107], [9.462, 1.231, 0.301], [0.531, 2.338, 1.429], [10.531, 4.109, 9.942], [4.629, 11.002, 5.741], [6.281, 5.19, 8.136]], "B": [[3.036, 3.118, 2.018], [10.134, 5.993, 2.76], [2.455, 6.042, 6.211], [9.644, 1.734, 8.783], [5.844, 8.93, 3.215], [2.176, 3.931, 10.873], [0.143, 9.766, 6.553], [9.733, 6.637, 10.444], [7.118, 9.395, 5.263], [4.989, 6.988, 9.902], [8.462, 10.675, 9.442], [0.359, 0.955, 7.301], [3.237, 8.493, 9.026], [3.119, 10.844, 10.041], [3.496, 6.793, 0.989], [5.298, 5.198, 5.481], [7.333, 6.393, 10.497], [1.752, 3.778, 5.28]], "O": [[9.765, 2.184, 1.813], [3.58, 9.782, 9.318], [2.844, 3.039, 7.858], [6.774, 8.594, 4.212], [7.872, 4.53, 8.229], [2.395, 7.508, 0.772], [9.158, 2.786, 4.366], [6.255, 5.628, 2.877], [5.307, 3.822, 5.191], [1.704, 0.781, 7.327], [4.832, 1.319, 4.438], [0.981, 9.414, 5.61], [5.721, 10.174, 2.721], [0.515, 9.423, 1.495], [2.541, 10.661, 0.256], [4.261, 7.585, 8.942], [10.728, 7.415, 9.892], [10.621, 0.001, 6.682], [1.873, 2.535, 2.44], [8.774, 0.738, 8.567], [0.213, 0.839, 0.497], [8.497, 10.964, 10.793], [2.192, 8.376, 3.528], [4.62, 6.759, 0.147], [0.066, 6.82, 2.38], [7.562, 1.266, 2.986], [8.448, 7.138, 10.376], [3.631, 5.996, 2.127], [6.369, 10.633, 5.328], [0.442, 9.952, 9.841], [10.76, 1.959, 8.029], [10.682, 8.839, 7.583], [4.531, 6.008, 4.652], [6.311, 6.576, 9.491], [4.874, 4.448, 8.815], [8.257, 9.469, 8.922], [3.604, 9.685, 5.394], [4.322, 0.906, 7.136], [2.805, 2.913, 5.112], [3.158, 1.087, 9.524], [5.932, 5.703, 6.533], [5.045, 7.94, 2.759], [10.45, 4.84, 3.493], [0.841, 3.485, 0.059], [2.375, 4.693, 9.777], [2.968, 5.6, 7.395], [8.084, 9.123, 6.123], [2.462, 7.367, 5.981], [9.595, 2.492, 10.001], [4.125, 3.231, 2.834], [8.796, 6.191, 2.435], [1.965, 8.128, 8.701], [8.898, 6.821, 7.607], [7.804, 3.727, 2.185], [1.883, 5.138, 5.345], [10.485, 4.725, 8.345], [0.493, 3.243, 5.306], [9.968, 5.4, 10.928], [3.157, 3.604, 0.725], [9.398, 4.834, 5.975], [7.098, 5.498, 0.442]], "Si": [[0.452, 8.534, 9.049], [3.062, 1.455, 7.932], [8.528, 2.519, 2.924], [0.948, 10.372, 0.333], [9.172, 5.242, 7.542], [7.537, 5.301, 1.996], [3.325, 4.458, 8.452], [10.141, 4.0, 4.84], [4.854, 6.378, 3.116], [4.255, 2.872, 4.416], [2.368, 8.694, 5.063]]}}, "run_times": ["melt and quench on the learned potential PET-MAD-S 1.6 (with VASP's single points, to correct its pressure), 6 runs (98 to 101 atoms): 4,724 to 5,955 s each on 4 vCPUs (AMD EPYC).", "r²SCAN+rVV10 relaxation in VASP, 6 runs (98 to 101 atoms): 207 to 1,908 s each on 16 vCPUs (AMD EPYC, Intel Xeon).", "r²SCAN response to a field in VASP, 4 runs (98 to 101 atoms): 761 to 1,829 s each on 16 vCPUs (AMD EPYC, Intel Xeon).", "r²SCAN response to a field in VASP (again, by damped steps, as the Born charges had missed their sum rule), 4 runs (98 to 101 atoms): 1,901 to 2,195 s each on 16 vCPUs (AMD EPYC, Intel Xeon).", "r²SCAN+rVV10 force constants in VASP, 4 runs (98 to 101 atoms): 473 to 536 s each on 16 vCPUs (AMD EPYC).", "r²SCAN+rVV10 elastic constants in VASP, 6 runs (98 to 101 atoms): 827 to 1,197 s each on 16 vCPUs (AMD EPYC).", "HSE06 levels in VASP, 4 runs (98 to 101 atoms): 113 to 206 s each on 16 vCPUs (AMD EPYC, Intel Xeon).", "r²SCAN optical spectrum in VASP, 4 runs (98 to 101 atoms): 361 to 586 s each on 16 vCPUs (AMD EPYC)."]}